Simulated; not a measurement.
{"formula": "Ac(CN2)F", "space_group": "P2_1/m", "property": "relaxed structure and formation energy", "method": {"name": "r²SCAN", "program": "dft", "known_error": "On compounds other than oxides and halides in our tests, it missed measured formation enthalpies by 0.06 eV per atom and volumes by 1.6% on average."}, "notes": ["A learned potential took the relaxation's first steps, and DFT finished it. No distortion of lower symmetry was looked for, except any that an order of spins or orbitals brings, so the crystal may be unstable against one.", "The values with spin–orbit coupling rest on a further run, with no atom moved. All the others leave it out.", "The hull is built from a list of measured and predicted phases of these elements, in the same method. Most of those were relaxed by a learned potential and then loosely by DFT, which in a few left the potential's cell as it was.", "A label such as N1 counts that element's sites, in the structure's order.", "The formation energy is relative to fcc Ac, graphite, N₂ molecules and F₂ molecules.", "Actinium has no stable isotope, so this crystal is radioactive.", "The gap in r²SCAN is typically 20 to 30% too narrow, by our tests."], "structure": {"cell": {"a": 5.453, "b": 4.159, "c": 6.683, "beta": 104.74}, "sites": [["Ac", "2e", 0.1883, 0.25, 0.2978], ["C", "2e", 0.3336, 0.25, 0.8151], ["N", "2e", 0.1514, 0.25, 0.8919], ["N", "2e", 0.5066, 0.25, 0.7283], ["F", "2e", 0.8346, 0.25, 0.4735]], "relaxed_in": "r²SCAN", "before_relaxation": {"source": "a calculated one from the Alexandria database", "space_group": "P2_1/m", "cell": {"a": 5.506, "b": 4.159, "c": 6.713, "beta": 104.13}, "sites": [["Ac", "2e", 0.1875, 0.25, 0.2961], ["C", "2e", 0.3333, 0.25, 0.8155], ["N", "2e", 0.1504, 0.25, 0.8923], ["N", "2e", 0.5077, 0.25, 0.7293], ["F", "2e", 0.8372, 0.25, 0.4755]]}}, "values": {"formation_energy_eV_per_atom": -1.929, "energy_above_hull_meV_per_atom": 7, "cohesive_energy_eV_per_atom": 6.25, "band_gap_eV": 3.95, "gap_is_direct": false, "least_direct_gap_eV": 4.17, "density_g_per_cm3": 6.48, "volume_Å3_per_atom": 14.66, "magnetic_order": "none", "formation_energy_with_spin_orbit_eV_per_atom": -1.925, "band_gap_with_spin_orbit_eV": 3.92, "least_direct_gap_with_spin_orbit_eV": 4.18, "dimensions_of_bonding": 3, "is_polar": false, "nearest_neighbours_Å": {"C–N": 1.23, "Ac–F": 2.5}, "neighbours": {"Ac": "3 F (1 at 2.50 and 2 at 2.60 Å) and 6 N at 2.67 to 2.96 Å [1 more F at 3.42 Å]", "C": "2 N at 1.23 Å (177° apart)", "N1": "1 C at 1.23 Å and 3 Ac (1 at 2.67 and 2 at 2.86 Å)", "N2": "1 C at 1.23 Å and 3 Ac (2 at 2.70 and 1 at 2.96 Å)", "F": "3 Ac (1 at 2.50 and 2 at 2.60 Å)"}, "lowest_mixture_of_other_formulas": [{"formula": "Ac2(CN2)3", "space_group": "C2/m", "share_of_atoms": 0.733, "formation_energy_eV_per_atom": -0.928, "structure_is_by_analogy": true}, {"formula": "AcF3", "space_group": "P6_3cm", "share_of_atoms": 0.267, "formation_energy_eV_per_atom": -4.577, "structure_is_by_analogy": true}], "energy_above_that_mixture_meV_per_atom": -28}, "notes_on_the_results": {"notes": ["Through its 6 N and 3 F, Ac shares faces with 2 Ac, and edges with 6 Ac. That count leaves out C.", "The crystal lies 7 meV per atom above another structure of this formula, one built by analogy with a form of LaCN₂F, in space group Cmcm. That structure has a formation energy of −1.936 eV per atom and 14.5 Å³ per atom, and is listed with 10 atoms in its primitive cell. On its own mesh of k-points, that structure's gap is 3.6 eV in r²SCAN.", "No moments survive from a start with parallel spins.", "The band gap is indirect, from the zone-boundary point k = (0.5, 0, −0.5) to the zone-boundary point k = (0.5, 0, 0). The least direct gap lies at the zone-boundary point k = (0.5, 0, 0). Here k is in the reciprocal axes of the conventional cell."]}, "run_times": {"relaxation_and_ground_state": ["The learned potential PET-MAD, first guess at the structure, which DFT may not use (10 atoms): 17 s on 4 vCPUs (Intel Xeon).", "r²SCAN single point, 3 runs (10 atoms): from 9 s (40 k-points) to 37 s (60 k-points, spin-polarised) on 4 vCPUs (Intel Xeon), summing to 74 s.", "r²SCAN relaxation (10 atoms, 60 k-points, 12 steps): 89 s on 4 vCPUs (Intel Xeon).", "r²SCAN single point with band energies, 2 runs (10 atoms, 60 k-points): 12 s (bands at 10 k-points) and 32 s (bands at 129 k-points) on 4 vCPUs (Intel Xeon).", "r²SCAN+SOC single point with band energies (10 atoms, 40 k-points, bands at 14 k-points): 22 s on 16 vCPUs (Intel Xeon).", "Together these used 21 vCPU-minutes."]}}